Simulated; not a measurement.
{"formula": "TaCl3", "space_group": "C2/m", "property": "relaxed structure and ground state", "method": {"name": "SCAN", "program": "VASP 6.6.1", "in_general": "The crystal is relaxed with density functional theory in VASP, a plane-wave PAW code, using SCAN, a meta-GGA functional, with spin. DFT starts from a learned potential's guess (PET-MAD or PET-OMat) where that lies near the starting structure, and from the starting structure too where the guess goes far. A few collinear magnetic orders are tried wherever a moment survives, and the relaxation keeps the starting symmetry unless such an order lowers it. All this is at 0 K, for perfectly ordered crystals, without zero-point energy, spin–orbit coupling, a Hubbard U or long-range dispersion forces. VASP gives the energies, forces and stresses, and our own optimiser moves the atoms and the cell, with the stress corrected for the finite cutoff.", "caveats": ["We have no measured structure of TaCl₃. This layered one is hypothetical, and may not be the solid that was measured."]}, "structure": {"cell": {"a": 6.171, "b": 9.833, "c": 6.479, "beta": 105.8}, "sites": [["Ta", "4g", 0, 0.132, 0], ["Cl", "4i", 0.2494, 0, 0.2756], ["Cl", "8j", 0.2356, 0.3306, 0.2145]], "relaxed_in": "SCAN", "starting_structure": "a calculated one from the Alexandria database", "before_relaxation": {"space_group": "C2/m", "cell": {"a": 6.27, "b": 9.908, "c": 7.111, "beta": 105.27}, "sites": [["Ta", "4g", 0, 0.1333, 0], ["Cl", "4i", 0.2424, 0, 0.2536], ["Cl", "8j", 0.2338, 0.3306, 0.1957]]}}, "values": {"volume_Å3_per_atom": 23.65, "density_g_per_cm3": 5.04, "formation_energy_eV_per_atom": -1.399, "band_gap_eV": 0.51, "least_direct_gap_eV": 0.56, "magnetic_order": "none"}, "notes_on_the_results": {"notes": ["Relaxed TaCl₃: space group C2/m, 8 atoms in the primitive cell, 23.65 Å³ per atom, 5.04 g/cm³", "Neighbours: Ta has 6 Cl (2 at 2.40, 2 at 2.44 and 2 at 2.60 Å) and 1 Ta at 2.60 Å [TaCl₆ octahedron, angles 80 to 114°]. Cl1 has 2 Ta at 2.40 Å (66° apart). Cl2 has 2 Ta at 2.44 and 2.60 Å (100° apart).", "The strongest bonds, judged by their lengths, form layers, and the shortest contact between those is Cl–Cl at 3.62 Å.", "DFT ends in this structure both from the starting structure and from a learned potential's guess.", "Formation energy: −1.399 eV per atom, from bcc Ta (space group Im-3m) and Cl₂ molecules.", "Magnetism: no moments. No lower state came from starting with parallel or opposed spins.", "Band gap (SCAN): 0.51 eV, indirect, from the zone-boundary point k = (0, 1, 0) to a point near k = (0.76, 0, −0.35). The least direct gap is 0.56 eV, at the zone-boundary point k = (0, 1, 0). Here k is in the reciprocal axes of the conventional cell."]}, "run_times": {"this_calculation": ["The learned potential PET-MAD, first guess at the structure, which DFT may not use (8 atoms): 10 s on 4 vCPUs (AMD EPYC).", "VASP, SCAN single point, 6 runs (8 atoms): from 96 s (48 k-points, light settings) to 5.1 min (128 k-points) on 4 vCPUs (AMD EPYC), summing to 20 min.", "The learned potential PET-OMat, finite-difference Hessian to precondition DFT's relaxation, 4 runs (8 atoms): 9 to 10 s each on 4 vCPUs, summing to 38 s.", "VASP, SCAN relaxation, 2 runs (8 atoms): 8.0 min (5×5×5 k-mesh, 9 steps) and 9.0 min (60 k-points, 10 steps) on 16 vCPUs (AMD EPYC).", "VASP, SCAN relaxation, 2 runs (8 atoms, 24 k-points): 8.4 min (7 steps) and 13 min (9 steps) on 4 vCPUs (AMD EPYC).", "VASP, SCAN single point with band energies (8 atoms, 5×5×5 k-mesh, bands at 223 k-points): 7.2 min on 16 vCPUs (AMD EPYC).", "Together these used 9.3 vCPU-hours."]}}